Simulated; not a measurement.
{"formula": "C16H14CdN6S4", "space_group": "P-1", "property": "Bader charges", "method": {"name": "r²SCAN+rVV10, with Bader's analysis of the density", "program": "our DFT code", "known_error": "In our tests on over 100 crystals, our DFT code's and VASP's mean charges of an element differed by 0.01 e in the median, and by about 0.3 e at most, in perchlorates, where our DFT code's match a calculation with all the electrons."}, "notes": ["Sites are numbered by element in the order of the structure's list, and are given only where an element's atoms differ by 0.05 e or more.", "A Bader charge is not an oxidation state: in a salt it's usually smaller, and in an alloy it also counts how the atoms share the space.", "Our own script averages the atoms' charges, and gives any maximum of the density on a bond between two like atoms of a non-metal or metalloid to those atoms.", "The remaining notes are on the crystal's structure and ground state.", "The gap in r²SCAN+rVV10 is typically 20 to 30% too narrow, by our tests."], "values": {"mean_charges_e": {"Cd": 1.31, "C": 0.26, "N": -1.41, "H": 0.17, "S": 0.17}, "charges_of_unlike_sites_e": {"C1": 0.47, "C2": 0.48, "C3": 0.02, "C4": 0.48, "C5": 0.0, "C6": 0.57, "C7": 0.01, "C8": 0.02, "N1": -1.45, "N2": -1.36, "N3": -1.41, "H1": 0.52, "H2": 0.12, "H3": 0.14, "H4": 0.05, "H5": 0.12, "H6": 0.17, "H7": 0.06, "S1": 0.2, "S2": 0.13}, "mean_basin_volumes_Å3": {"Cd": 15.3, "C": 10.7, "N": 17.6, "H": 5.5, "S": 31.4}}, "structure": {"cell": {"a": 5.803, "b": 9.196, "c": 10.673, "alpha": 105.42, "beta": 104.74, "gamma": 103.31}, "sites": [["Cd", "1a", 0, 0, 0], ["C", "2i", 0.0127, 0.4043, 0.7828], ["C", "2i", 0.046, 0.8998, 0.6955], ["C", "2i", 0.1072, 0.5047, 0.2755], ["C", "2i", 0.3649, 0.8097, 0.306], ["C", "2i", 0.3641, 0.5681, 0.3522], ["C", "2i", 0.4226, 0.7979, 0.9815], ["C", "2i", 0.4929, 0.7229, 0.3652], ["C", "2i", 0.504, 0.5239, 0.5761], ["N", "2i", 0.0418, 0.0352, 0.2264], ["N", "2i", 0.1182, 0.7444, 0.2348], ["N", "2i", 0.2712, 0.8532, 0.0089], ["H", "2i", 0.0307, 0.817, 0.197], ["H", "2i", 0, 0.3854, 0.2626], ["H", "2i", 0.2109, 0.4453, 0.843], ["H", "2i", 0.3112, 0.4982, 0.5773], ["H", "2i", 0.3075, 0.2237, 0.5765], ["H", "2i", 0.4505, 0.931, 0.3136], ["H", "2i", 0.4004, 0.3485, 0.3713], ["S", "2i", 0.1607, 0.8091, 0.5877], ["S", "2i", 0.3707, 0.2839, 0.0568]], "relaxed_in": "r²SCAN+rVV10", "starting_structure": "a measured one from the Crystallography Open Database"}, "ground_state": {"method": "r²SCAN+rVV10", "program": "our DFT code", "energy_above_hull_meV_per_atom": 215, "magnetic_order": "none"}, "run_times": {"this_property": ["Our DFT code, r²SCAN+rVV10 single point with Bader charges (41 atoms, 84 k-points): 31 s on 16 vCPUs (AMD EPYC)."]}}